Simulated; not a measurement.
{"formula": "Sr2CeS4", "space_group": "Pbam", "property": "orbital make-up of the electronic states", "method": {"name": "r²SCAN+rVV10, with Löwdin's projections of the states", "program": "our DFT code", "known_error": "In our tests on 61 crystals, our DFT code and VASP agreed within 0.05 eV on a centre and 1 point on a share nine times in ten, but another choice of orbitals often changes a share by 10 to 60% of itself, and typically moves a centre by 0.1 eV, or by 0.3 for an early metal's d and 0.7 for a metal's p."}, "notes": ["Our DFT code projects the states on free atoms' orbitals, made orthogonal by Löwdin's method, and our own script averages over energy, so counts and shares are approximate.", "A shell's centre is the mean energy of the middle 80% of its filled states, over all its element's atoms, and its marks are the means around their 10% and 90% points. Its count includes its share of the bonds, so a formally empty shell has one too.", "Energies are from the valence-band top, and states are counted down to −12 eV, or −17 for Ce 5d and S 3p. A shell may have gaps between its marks, so its centre is a mean and needn't be a level. Weight in a distant band can pull a mark far out, and the centre too.", "The shares of the highest filled and the lowest empty state are means over any states that are degenerate with them. Those within 0.3 eV can differ, since a flatter band nearby can outweigh that state.", "The rest of the states lies in shells that aren't named, such as most elements' outer s, or in no orbital, as between the atoms. Most metals' empty p shells aren't projected on, so their neighbours' counts and shares take in part of that weight.", "The empty d shell of Sr is projected on for the shares, and not for the counts.", "The d shells of Sr and Ce are wide enough to take in part of the neighbours' states, so their weight in the filled states can be too high.", "These states are calculated without spin–orbit coupling, which would split Ce 4f.", "The remaining notes are on the crystal's structure and ground state.", "r²SCAN leaves the 4f electron of trivalent Ce at the Fermi level, which can make an insulator a metal. A partly filled 4f shell has several states in r²SCAN, and a calculation can end in one that is up to 0.1 eV per atom above the lowest.", "The gap in r²SCAN+rVV10 is typically 20 to 30% too narrow, by our tests."], "caution": "The crystal's structure or ground state is in some doubt; see the notes after the results.", "values": {"filled_shells": {"Ce 5d": {"electrons_per_atom": 2.1, "centre_eV": null, "lower_mark_eV": null, "upper_mark_eV": -1.0}, "Ce 4f": {"electrons_per_atom": 1.0, "centre_eV": -0.55, "lower_mark_eV": -1.5, "upper_mark_eV": -0.1}, "S 3p": {"electrons_per_atom": 5.0, "centre_eV": -1.3, "lower_mark_eV": -2.4, "upper_mark_eV": -0.3}}, "shares_within_0.3_eV_of_the_valence_band_top_percent": {"S 3p": 78, "Ce 4f": 16, "Sr 4d": 3, "Ce 5d": 1, "the rest": 3}, "shares_within_0.3_eV_of_the_conduction_band_bottom_percent": {"Ce 4f": 97, "S 3p": 2, "Sr 4d": 1}, "shares_of_the_highest_filled_state_percent": {"S 3p": 77, "Ce 4f": 20, "Sr 4d": 1, "the rest": 2}, "shares_of_the_lowest_empty_state_percent": {"Ce 4f": 99, "Sr 4d": 1}}, "structure": {"cell": {"a": 7.352, "b": 11.97, "c": 4.243}, "sites": [["Sr", "4g", 0.0842, 0.3166, 0], ["Ce", "2b", 0, 0, 0.5], ["S", "4g", 0.2316, 0.0482, 0], ["S", "4h", 0.1358, 0.7937, 0.5]], "relaxed_in": "r²SCAN+rVV10", "starting_structure": "a calculated one from the Alexandria database"}, "ground_state": {"method": "r²SCAN+rVV10", "program": "our DFT code", "energy_above_hull_meV_per_atom": 22, "magnetic_order": "none"}, "notes_on_the_results": {"notes": ["Part of Ce 5d lies far down, among the s bands, which pull its lower mark down to −11.1 eV, and can pull its centre too, which comes out at −3.08 eV, so neither is given as a value.", "The remaining notes are on the crystal's structure and ground state.", "Its Ce comes out tetravalent, with no moment, which is doubtful in a compound without N, O, F or Cl: in our tests Ce was trivalent in all 30 such compounds that had a gap and a measured structure, though most of their formulas ask for that. So the real crystal, if it exists, may have moments on Ce, and then a narrower gap or none, whatever the method's usual error."]}, "run_times": {"this_property": ["Our DFT code, r²SCAN+rVV10 single point with density of states, 2 runs (14 atoms, 72 k-points, 520-point k-mesh for the density of states): 30 to 43 s each on 16 vCPUs (Intel Xeon).", "Of these, the runs added for the analysis of the shells (methods run: r²SCAN+rVV10) used 8.0 vCPU-minutes.", "Of these, the runs added for the analysis of the band edges (methods run: r²SCAN+rVV10) used 11 vCPU-minutes.", "A calculation may also rest on runs that weren't added for it."]}}